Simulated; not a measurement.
{"formula": "Ba7BiTe5", "space_group": "Cmcm", "property": "magnetic ground state among collinear orders", "method": {"name": "r²SCAN+rVV10", "program": "dft", "known_error": "On metals with no moment on V to Ni or in an f shell in our tests, it told rightly whether a magnet has a net moment or is an antiferromagnet in 4 of 7, gave moments to 7 of 18 that have no magnetic order, and made weak magnets' moments several times too large. Its competing phases and elements may have used any of our builds. Put on one zero, their energies agreed within 0.13 meV per atom in nine of ten, but about one magnetic run in fifty ended in another state."}, "notes": ["The moments are spins alone, and a site's is that within a sphere whose radius is about 0.4 of its atom's shortest bond.", "A label such as Ba1 counts that element's sites, in the structure's order.", "The values with spin–orbit coupling rest on a further run, with no atom moved and the spins started along c. All the others leave it out.", "The polarisation is averaged over about 0.1 eV.", "r²SCAN+rVV10 can give a metal moments that are too large, or that the real one lacks, and can choose the wrong order."], "caution": "Some of these results are doubtful; see the notes after them.", "structure": {"cell": {"a": 4.962, "b": 16.176, "c": 29.049}, "sites": [["Ba", "4c", 0, 0.4565, 0.25], ["Ba", "8f", 0, 0.0892, 0.6108], ["Ba", "8f", 0, 0.186, 0.1815], ["Ba", "8f", 0, 0.3631, 0.5356], ["Bi", "4c", 0, 0.7986, 0.25], ["Te", "4a", 0, 0, 0], ["Te", "8f", 0, 0.2743, 0.074], ["Te", "8f", 0, 0.4522, 0.6433]], "relaxed_in": "r²SCAN+rVV10", "starting_structure": "a calculated one from the Alexandria database"}, "values": {"magnetic_order": "ferromagnetic", "kind_of_order_is_decided_in_this_method": false, "net_moment_μB_per_formula_unit": 0.94, "magnetisation_T": 0.019, "site_moments_μB": {"Ba1": 0.06, "Ba3": 0.05}, "spin_polarisation_at_fermi_level_percent": 36, "with_spin_orbit": {"net_spin_moment_μB_per_formula_unit": 0.92}, "without_it_on_the_same_k_points": {"net_spin_moment_μB_per_formula_unit": 0.92}, "list_of_orders": [{"order": "parallel spins", "energy_meV_per_magnetic_atom": 0}, {"order": "no moments", "energy_meV_per_magnetic_atom": 60}]}, "ground_state": {"method": "r²SCAN+rVV10", "program": "dft", "energy_above_hull_meV_per_atom": 40}, "notes_on_the_results": {"notes": ["By their coarse meshes of k-points, the list's energies can be several meV off.", "The magnetic order is undecided, since a rougher run with opposed spins, which are slight within the atomic spheres, ended near or below parallel spins and wasn't followed up. The values are for the lowest of the other states.", "No state is clearly lower than this one, of those found from eight collinear starts. The list's distances and energies, per magnetic atom, are from rougher runs with fewer k-points, on the structure relaxed from parallel spins. With the two compared states relaxed and with the full k-points, the best other state lies 38 meV per magnetic atom higher. Most of the moment lies outside the spheres of the atoms that count as magnetic, so these energies aren't couplings between those atoms' spins. One rougher run, whose opposed spins are slight within the atomic spheres, ended 0.3 meV per magnetic atom below parallel spins, and isn't counted among the other states. So parallel spins may lead by less or not at all. The atoms that count as magnetic here are 3/7 of the Ba.", "It isn't a half-metal: the minority spin has a gap of 0.91 eV, but the Fermi level lies 0.09 eV above it.", "The ground state's bands, in r²SCAN+rVV10, touch or overlap only slightly, and that functional can close a real gap."]}}